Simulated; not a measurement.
{"material": "amorphous In₆₂Al₁₆Ga₁₅Sn₇ oxide", "nominal_atomic_percent": {"Al": 6.31, "Ga": 5.92, "In": 24.46, "O": 60.55, "Sn": 2.76}, "how_its_cells_were_made": "The learned potential PET-MAD-S 1.6 cooled 6 melts of about 100 atoms (starting temperature 3200 to 3700 K) at 69 to 82 K/ps, with its pressure corrected to DFT's, to 45% of their starting temperature, and then to 300 K in a few ps. VASP, in r²SCAN+rVV10 without spin, then relaxed each glass's atoms and volume at 0 K. Springs kept the hot anions from pairing. So fast a quench leaves more disorder than a real glass has, and the composition may really crystallise or unmix.", "cell": "Number 1 of 6. One cell's values scatter about the glass's.", "atoms_in_the_cell": {"Al": 6, "Ga": 6, "In": 24, "O": 60, "Sn": 3}, "structure": {"method": "A learned potential's quench, last relaxed in r²SCAN+rVV10 by our DFT code.", "cubic_cell_side_angstrom": 10.775, "positions_angstrom": {"Al": [[8.82, 2.29, 8.86], [6.31, 0.46, 9.4], [10.64, 1.46, 6.44], [8.21, 5.36, 1.09], [9.59, 10.27, 0.74], [1.9, 1.05, 3.96]], "Ga": [[8.61, 9.26, 4.96], [10.67, 7.99, 2.77], [4.26, 0.63, 7.21], [10.27, 4.39, 3.54], [2.47, 5.32, 10.77], [6.83, 0.52, 6.13]], "In": [[0.56, 2.17, 0.63], [4.02, 9.02, 4.83], [6.43, 2.6, 0.63], [7.94, 6.3, 3.79], [6.16, 8.08, 7.49], [3.44, 2.76, 9.5], [4.32, 8.8, 9.81], [4.85, 5.67, 5.4], [2.42, 6.81, 7.77], [9.44, 6.75, 7.38], [3.53, 0.45, 1.12], [0.85, 9.37, 5.49], [0.35, 4.32, 8.41], [2.41, 3.38, 6.03], [9.02, 1.6, 3.41], [2.99, 7.72, 1.76], [6.27, 9.22, 2.34], [5.14, 5.35, 2.23], [1.51, 10.3, 9.14], [5.43, 1.9, 3.63], [2.51, 3.62, 2.71], [9.34, 9.99, 7.99], [1.57, 6.28, 4.84], [7.45, 8.02, 10.51]], "O": [[0.3, 1.27, 4.73], [8.7, 4.6, 2.56], [4.92, 0.09, 2.67], [1.65, 7.77, 3.32], [2.43, 10.33, 4.57], [2.85, 9.37, 0.42], [2.04, 1.35, 2.23], [4.58, 8.07, 3.09], [9.81, 8.56, 6.34], [3.06, 5.32, 6.29], [2.37, 7.98, 5.95], [3.92, 6.15, 0.7], [3.51, 5.37, 3.55], [1.27, 8.17, 9.02], [10.28, 2.84, 9.68], [9.95, 0.94, 1.66], [10.04, 5.82, 9.19], [4.79, 3.23, 2.07], [9.1, 1.27, 7.38], [5.36, 7.63, 5.69], [6.0, 1.05, 7.79], [0.58, 5.98, 6.85], [9.02, 6.83, 0.64], [0.57, 10.71, 7.16], [5.23, 3.72, 9.84], [8.15, 3.68, 7.91], [6.87, 6.28, 1.82], [3.17, 2.3, 4.4], [5.57, 8.34, 0.59], [7.52, 9.56, 6.71], [3.48, 10.15, 8.32], [9.14, 8.27, 9.1], [5.9, 4.64, 6.96], [6.46, 2.27, 5.41], [7.11, 6.65, 8.76], [0.67, 2.87, 7.02], [1.16, 4.3, 4.46], [1.28, 6.52, 0.69], [8.26, 5.87, 5.91], [9.17, 3.27, 4.81], [5.04, 1.06, 10.51], [8.12, 0.27, 4.75], [6.37, 4.86, 4.24], [7.19, 1.91, 2.42], [7.95, 9.69, 0.98], [7.59, 4.28, 10.64], [7.54, 8.33, 3.8], [10.18, 6.42, 3.72], [10.26, 10.62, 9.88], [2.46, 3.56, 0.52], [2.14, 1.21, 10.23], [3.38, 2.2, 7.49], [6.34, 9.49, 9.14], [5.02, 10.71, 5.66], [10.2, 9.37, 3.9], [2.32, 4.88, 8.98], [10.65, 8.83, 1.11], [0.42, 3.56, 2.17], [7.67, 1.46, 9.9], [4.34, 7.3, 8.43]], "Sn": [[6.61, 4.72, 8.84], [10.64, 7.41, 10.33], [7.52, 3.94, 5.85]]}}, "density": {"method": "The volume that VASP's r²SCAN+rVV10 gave after the learned potential's quench.", "known_error": "It was 4% from the measured density (root mean square) in 45 oxide glasses and dense films.", "g_per_cm3": 6.18}, "thermal_conductivity": {"method": "Calculated by the harmonic theory of Allen and Feldman, in r²SCAN+rVV10 without spin, by our plane-wave PAW DFT code. That relaxed the cell's atoms again at its volume, to 0.003 eV/Å, and found its force constants by perturbation theory, at 500 eV and Γ. They were interpolated to 4×4×4 wavevectors, with the long-ranged forces of the Born charges. A mode's diffusivity sums its couplings to the others by the heat flux, and we gave that sum's delta function a Gaussian's standard deviation of 1.1 meV, which is four spacings of the lower half of the modes. The modes have Bose–Einstein statistics, and the structure is frozen at every temperature. Anharmonicity, the long free paths of sound waves, any electrons' heat and a film's interfaces are left out.", "known_error": "It usually reads low, and it failed its check on films. For about 55 bulk oxide glasses at room temperature, it gave a median 0.8 of the measured value, and 0.65 to 1.1 for eight in ten. About a quarter of those were measured as diffusivities, which we multiplied by our own heat capacities. For 19 oxide and nitride films the median was 0.8 too, but that range was 0.5 to 1.6, and it predicted the changes between one laboratory's films no better than assuming none. In–Zn and In–Ga–Zn oxides read 0.45 to 0.75, and no oxide of Hf or Zr could be checked. Other temperatures are nearly unchecked, and the cold values can be much lower still, as Si₃N₄'s was at 100 K.", "at_300_k_w_per_m_k": 0.783, "along_x_y_and_z_at_300_k_w_per_m_k": [0.781, 0.784, 0.785], "by_temperature_w_per_m_k": {"100 K": 0.432, "150 K": 0.573, "200 K": 0.67, "250 K": 0.737, "300 K": 0.783, "400 K": 0.84, "500 K": 0.871, "600 K": 0.889}}, "dielectric_response": {"method": "Perturbation theory in r²SCAN+rVV10 by our DFT code, on a shifted 2×2×2 mesh, with the ions' part from the harmonic modes at Γ. One soft mode can dominate that part in a cell.", "known_error": "These weren't themselves checked against measurements. In 356 oxide cells both constants were a median 2% above those of a method in VASP, whose static constant erred by about 25% against measured oxides. That one was 1.6 to 1.8 times too high for five of nine films with much La or Zr, and only 0.4 to 0.6 of the four highest measured constants, those of Nb₂O₅, SrTa₂O₆, LaLuO₃ and a bismuth borate.", "electronic_dielectric_constant": 4.09, "static_dielectric_constant": 13.8, "mean_born_charges_e": {"Al": 2.79, "Ga": 2.91, "In": 3.25, "O": -2.07, "Sn": 3.99}}, "run_times": ["r²SCAN+rVV10 relaxation, perturbation theory with a field and Allen–Feldman sums in our DFT code (99 atoms): 610 s on 16 vCPUs (AMD EPYC)."]}